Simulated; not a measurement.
{"formula": "Ca2Bi", "space_group": "I4/mmm", "property": "dielectric response", "method": {"name": "r²SCAN perturbation theory for the field, and r²SCAN+rVV10 finite displacements for the vibrations, at 0 K", "program": "dft", "known_error": "In our tests against measurements, in r²SCAN, electronic permittivities were typically 5% off (81 crystals)."}, "notes": ["The remaining notes are on the crystal's structure and ground state.", "The ground state's two gaps alone don't show whether spin–orbit coupling has inverted the bands.", "Without spin–orbit coupling, the gap in r²SCAN+rVV10 of a compound of Pb, Bi or Po can be far wider than the real one, as it is in PbTe and Bi₂Te₃."], "caution": "Some of these results are doubtful; see the notes after them.", "values": {"static_permittivity": null, "electronic_permittivity": null, "ionic_permittivity": null, "refractive_index": null, "principal_refractive_indices": null, "birefringence": null, "reflectance_below_the_gap": null, "electronic_polarisability_Å3_per_formula_unit": null, "static_permittivity_tensor": null, "electronic_permittivity_tensor": null, "born_charges_e": null, "infrared_active_frequencies_cm-1": null, "permittivity_that_each_adds": null, "other_optical_frequencies_cm-1": null, "highest_polar_longitudinal_frequency_cm-1": null}, "structure": {"cell": {"a": 4.811, "c": 16.891}, "sites": [["Ca", "4c", 0, 0.5, 0], ["Ca", "4e", 0, 0, 0.1741], ["Bi", "4e", 0, 0, 0.3635]], "relaxed_in": "r²SCAN+rVV10", "starting_structure": "a calculated one from the Materials Project"}, "ground_state": {"method": "r²SCAN+rVV10", "program": "dft", "energy_above_hull_meV_per_atom": 0, "magnetic_order": "none"}, "notes_on_the_results": {"notes": ["The numbers that follow are only as calculated, and are too unsure to count as results. In r²SCAN+rVV10 the least direct gap is only 0.27 eV, which is too small for us to rely on the response to a field.", "Electronic permittivity ε∞, with the ions held: 12.41 in the plane of a and b and 13.21 along c, with a mean of 12.68. Well below the gap and above the vibrations, the mean gives a refractive index of 3.561, and the birefringence is 0.112, with the higher index for a field along c. The least direct gap is only 0.27 eV in r²SCAN, whose gaps are usually too narrow, and spin–orbit coupling is left out, so the electronic permittivity and the figures that follow from it may be far off.", "Born charges in e, as means over directions: Ca1 +1.00 (principal values −0.07, +0.78 and +2.29), Ca2 +2.29 (principal values +2.14, +2.14 and +2.60), Bi −3.30.", "Static permittivity, with the ions free and the cell held: 21.0 in the plane of a and b and 18.6 along c, with a mean of 20.2. Of the 7.55 that the ions add to the mean permittivity, 5.23 comes from the vibration at 105 cm⁻¹ (kinetic energy 77% Ca and 23% Bi) and 1.62 from that at 144 cm⁻¹ (72% Ca and 28% Bi). The polar vibrations' mean frequency, weighted by what each adds and taken over inverse squares, is 115 cm⁻¹.", "Optical vibrations at Γ, without the longitudinal shift, in cm⁻¹: 56 (×2), 89, 105* (×2), 125, 126 (×2), 127* (×2), 144*, 169, 195*, 222* (×2). Those marked * are infrared-active. The lowest optical vibration's kinetic energy is 95% Bi, and the highest one's 100% Ca. With the field that a long polar wave brings, the highest frequency in any direction is 228 cm⁻¹.", "Spin–orbit coupling may invert the bands, and these values, which leave it out, could then be far off."]}, "run_times": {"this_property": ["r²SCAN+rVV10 finite-difference Γ-point phonons with their ground state (6 atoms, 243 k-points): 36 s on 16 vCPUs (AMD EPYC).", "r²SCAN DFPT permittivity and Born charges with their ground state (6 atoms, 243 k-points, 243-point k-mesh for the density and further k-points of its own for the field's response): 32 s on 16 vCPUs (AMD EPYC).", "Together these used 18 vCPU-minutes."]}}